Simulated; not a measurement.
{"formula": "InTaSe2", "space_group": "P-6m2", "property": "optical response and colour of a metal", "method": {"name": "r²SCAN", "program": "dft", "known_error": "In our tests on 21 metals, its reflectance near 633 nm missed the measured one by 4 percentage points in the median, but by 19 to 28 in copper, TiN and AuAl₂, and in an earlier test by 38 in VN."}, "notes": ["The spectrum is that of independent particles, without local fields or spin–orbit coupling. The free electrons' damping isn't calculated, but taken as 0.1 eV. The transitions between bands are smeared by 0.1 eV, and their lifetimes, which would smooth peaks and dips, are left out.", "A reflectance is a flat surface's at normal incidence, and the colour is that of its mirror reflection in daylight. They and ε are means over polarisations. The film is free-standing and has that mean ε, and the sunlight is AM1.5G. The sphere is far smaller than the wavelength, and a value for a range is a mean over photon energy. The dip is the lowest clear local minimum from 390 to 750 nm, and its place is only rough.", "The lowest plasmon is taken as the first energy at which ε₁ rises through zero with an ε₂ under 2, or under 5 if that zero is sharp. The strongest peak of energy loss can lie far higher.", "The remaining notes are on the crystal's structure and ground state.", "A crystal with this formula and space group has been made, but this one began from another, predicted structure, and needn't have the same arrangement of atoms."], "structure": {"cell": {"a": 3.433, "c": 9.054}, "sites": [["In", "1a", 0, 0, 0], ["Ta", "1d", "1/3", "2/3", 0.5], ["Se", "2i", "2/3", "1/3", 0.3152]], "relaxed_in": "r²SCAN", "starting_structure": "a calculated one from the Alexandria database"}, "values": {"unscreened_plasma_energy_of_free_electrons_eV": 3.48, "least_unscreened_plasma_energy_over_polarisations_eV": 2.74, "polarisation_of_plasmon_and_onset": "across c", "lowest_plasmon_eV": 7.1, "interband_onset_eV": null, "reflectance_percent": {"450 nm": 37, "550 nm": 41, "633 nm": 32, "650 nm": 32}, "permittivity_at_633_nm": {"ε1": 7.0, "ε2": 6.9}, "dip_in_reflectance": {"wavelength_nm": 650, "reflectance_percent": 32}, "interband_ε2": {"0.5 eV": 31, "0.75 eV": 34, "1 eV": 12, "1.25 eV": 5.4, "1.5 eV": 10, "2 eV": 7.0, "3 eV": 8.7, "5 eV": 11}, "colour_CIELAB": {"L*": 69, "a*": -9, "b*": 3, "C*": 10}, "sunlight_absorbed_by_an_opaque_piece_percent": 57, "daylight_through_a_10_nm_film_percent": 39, "width_of_hyperbolic_range_eV": 0.06, "absorption_of_a_small_sphere_in_water_um2_per_um3": {"400 to 700 nm": 14, "700 to 1350 nm": 8.6}, "mean_interband_ε2_from_800_to_2500_nm": 18}, "ground_state": {"method": "r²SCAN", "program": "dft", "energy_above_hull_meV_per_atom": 32, "magnetic_order": "none"}, "notes_on_the_results": {"notes": ["The free electrons' plasma energy is 3.48 eV (3.8 across c and 2.7 along c). The plasmon is given for light polarised across c, where the crystal conducts best. That polarisation's ε₁ first rises through zero at 1.32 eV, but with an ε₂ of 8.0 that is too damped to count as a plasmon. The lowest zero that is sharp, or has little loss, is the plasmon at 7.10 eV. By axis, the lowest plasmons are: 7.10 eV (a zero at 1.32 eV is too damped) across c and none under 8 eV (a zero at 0.91 eV is too damped) along c.", "Up to 8 eV, the mean ε₂ of the transitions between bands has local peaks of 36 at 0.6 eV, 11 at 1.6 eV, 12 at 2.3 eV and 15 at 4.6 eV. For light polarised across c, the ε₂ of the transitions between bands is already over 1 at 0.3 eV, the lowest energy that is looked at, so no onset is given. A clear window, in which it stays under 1 just above the plasmon, is looked for only where the plasmon lies under 5 eV.", "At 633 nm, depending on the polarisation, it reflects 34% across c and 29% along c, a contrast of 4 points by the unrounded values.", "Between 0.5 and 5 eV, a small sphere of it in water absorbs with its most prominent peak at 1.26 eV, where its cross-section for each volume is 13 μm² per μm³ and ε is −3.2 + 7.7i for the polarisation that absorbs most. By 5 eV that cross-section has risen further, to 46. The sphere's plasmon needs ε₁ near −3.5 and a small ε₂.", "From 1.09 eV to 1.15 eV the crystal is hyperbolic: ε₁ is negative for one polarisation and positive for another, and in both larger in size than ε₂. The loss matters least at 1.10 eV, where ε is −13 + 12i across c and 3.9 + 3.5i along c. Its lower end is set by the positive ε₁, and just beyond it ε is 3.5 + 3.7i along c. Its upper end is set by the negative ε₁, and just beyond it ε is −9.5 + 9.5i across c.", "The remaining notes are on the crystal's structure and ground state.", "The crystal lies 32 meV per atom above another structure of this formula, one from the Materials Project in space group P-6m2 too but with its atoms arranged differently."]}, "run_times": {"this_property": ["r²SCAN single point with independent-particle optics (4 atoms, 845 k-points, 62 bands, k·p interpolation between the k-points): 29 s on 4 vCPUs (Intel Xeon)."]}}